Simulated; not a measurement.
{"formula": "Bi2OS2", "space_group": "P4/nmm", "property": "point defect", "of": {"defect": "interstitial S"}, "method": {"name": "r²SCAN+rVV10 supercell at one k-point, searched from several starting structures in PBEsol, relaxed in VASP, given its energies by single points in our DFT code, corrected for its size, and set against HSE06's band edges", "program": "VASP 6.6.1 for the supercells' structures, with our DFT code for their energies, our DFT code for the band edges and the permittivity, and pydefect 0.10.1 for the correction", "known_error": "This sort of defect wasn't checked systematically, but donors' levels deeper than 0.1 eV were 0.4 eV from measured ones on average, and anion vacancies' 0.6 eV; formation energies were 0.5 eV off for Schottky and Frenkel pairs, nearly all in halides, and a like calculation of neutral oxygen vacancies was 0.8 eV off. All those tests but the oxygen vacancies' had VASP's energies for the supercells, and not our DFT code's. The cells weren't relaxed again in our DFT code, which would usually change the energies only slightly. A capture's relaxation and emission peak are more sensitive to that."}, "notes": ["Charges from +4 to −2 were calculated, in a supercell of 80 atoms whose images lie 11.2 Å apart. There, at one mean-value k-point, away from Γ, VASP relaxed 33 defect structures with PBEsol, and then, with r²SCAN+rVV10, the best at each charge that the defect held. A relaxation stops, often at its first step in the second functional, once it is predicted to gain under 4 meV more in the first or 8 meV in the second, and that gain is counted. One that runs out of steps may have up to 50 meV left. The size correction (after Kumagai and Oba) uses a static permittivity of 27 to over 200 by axis.", "Each charge's spin was chosen in PBEsol, at a k-point that splits degenerate levels, so a higher one may be the true one. Only its likeliest places were calculated, so a lower one may have been missed. Only the nearest neighbours are listed, so longer bonds may be left out.", "The remaining notes are on the crystal's structure and ground state.", "The ground state's two gaps alone don't show whether spin–orbit coupling has inverted the bands.", "Without spin–orbit coupling, the gap in r²SCAN+rVV10 of a compound of Pb, Bi or Po can be far wider than the real one, as it is in PbTe and Bi₂Te₃.", "With spin–orbit coupling a gap in r²SCAN+rVV10 is usually too narrow, unless the bands are inverted, so it needn't be nearer the real one than the gap without."], "caution": "Some of these results are doubtful; see the notes after them.", "structure": {"origin_choice": 2, "cell": {"a": 3.948, "c": 13.913}, "sites": [["Bi", "2c", 0.25, 0.25, 0.0898], ["Bi", "2c", 0.25, 0.25, 0.6331], ["O", "2a", 0.75, 0.25, 0], ["S", "2c", 0.25, 0.25, 0.3924], ["S", "2c", 0.25, 0.25, 0.8129]], "relaxed_in": "r²SCAN+rVV10", "starting_structure": "a calculated one from the Materials Project"}, "values": {"host_band_gap_eV": 1.28, "stable_charges": [4, 0], "further_charges_may_be_stable": true, "transition_levels": [{"charges": "+4/0", "above_valence_band_eV": 0.6, "below_conduction_band_eV": 0.69}], "formation_energy_with_fermi_level_at_valence_band_top_eV": {"+4": -0.57, "+3": 0.11, "+2": 0.86, "0": 1.81, "-2": 4.52}, "formation_energy_with_fermi_level_in_mid_gap_eV": 1.81, "growth_for_these_energies": {"favours_the_defect": "most", "chemical_potentials_from_elements_at_0_K_eV": {"S": -0.41}, "in_equilibrium_with": ["solid Bi₂S₃ from the Materials Project", "solid Bi₂O₂(SO₄) from OQMD"]}, "opposite_growth": {"chemical_potentials_from_elements_at_0_K_eV": {"S": -0.77}, "in_equilibrium_with": ["elemental Bi", "solid Bi₂O₂S from the Materials Project"], "adds_to_formation_energy_eV": 0.36}, "capture_of_a_carrier": {"charge_before": 3, "captures": "hole", "zero_phonon_line_eV": 0.68, "relaxation_energy_eV": null, "mean_phonon_energy_meV": null, "huang_rhys_factor": null, "classical_barrier_to_nonradiative_capture_eV": null, "emission_peak_if_radiative_eV": null, "emission_width_at_300_K_eV": null}}, "ground_state": {"method": "r²SCAN+rVV10", "program": "our DFT code", "energy_above_hull_meV_per_atom": 0, "magnetic_order": "none"}, "notes_on_the_results": {"notes": ["Aligned by the mean electrostatic potential, HSE06's valence-band top lies 0.19 eV below r²SCAN+rVV10's, and its conduction-band bottom 0.02 eV above r²SCAN+rVV10's, whose gap is 1.08 eV with the supercell's settings. These values leave out spin–orbit coupling, which narrows the ground state's gap by 0.59 eV. Unless it is said below, a deep level stays put while those edges move, so its depth changes by that edge's shift.", "The formation energies and levels are from single points in our DFT code with r²SCAN+rVV10, at the same k-point, on the structures that VASP relaxed: the perfect cell's and the defect's at charges of +4, +3, +2, +1, 0 and −2, and also as the trapped hole distorts it. The elements' energies are our DFT code's too, as the chemical potentials are. The structures, the spins, the orbitals that decide which states count and the relaxation that follows a capture are VASP's. So are r²SCAN's own gap and band edges above.", "The level (+4/0) takes more than one electron at once (negative U), and there the charge +3 lies 0.08 eV higher, +2 lies 0.24 eV higher and +1 lies at most 0.60 eV higher (as 0 with a free hole). No negative state was found to be stable in the gap (though the crossing (0/−2) lies only 0.07 eV inside the conduction band).", "At a charge of 0, it has 1 S at 2.09 Å, and one S atom has moved 1.1 Å away from it. At a charge of +4, it has 2 O at 1.52 Å and 1 S at 2.09 Å, and 2 Bi atoms have moved 0.8 to 0.9 Å away from it.", "At a charge of −2 it or the atoms near it can rearrange, but the best such structure that was found misses being stable by 0.14 eV where it comes nearest: it has 4 Bi at 2.73 Å and 4 S at 3.16 to 3.19 Å, and 4 S atoms have moved 0.9 to 1.0 Å away from it.", "From its element at 0 K, whatever else that would form, it costs 0.41 eV less.", "At a charge of +3 the defect can capture a hole from the valence-band top, which frees 0.68 eV. The energy that the atoms then give to phonons is uncertain, since before they move the captured carrier may lie partly in a band, so it isn't given, and nor is what follows from it. Any error in HSE06's gap passes into these energies. This capture is at the level (+4/+3), 0.68 eV above the valence-band top and 0.60 eV below the conduction-band bottom. That isn't among the levels above, since the state at a charge of +3 misses being stable by 0.08 eV where it comes nearest. In that state, with one unpaired electron and 65% of the atoms' spin on one S, two O and one Bi, it has 2 O at 1.53 Å, and one Bi atom has moved 1.5 Å away from it.", "With the Fermi level at the valence-band top, the formation energy is 3.68 eV at a charge of −1. By these runs that charge is never stable, and in a larger cell the defect may not keep it.", "O₂ is taken as no richer than at 1000 K and 1 bar, and all else is at 0 K. With the Fermi level less than 0.14 eV above the valence-band top its energy is below zero, so it would form until it had pushed the Fermi level back."]}, "run_times": {"this_property": ["Our DFT code, r²SCAN single point, 2 runs (10 atoms): 5 s (50 k-points) and 6 s (196 k-points) on 4 vCPUs.", "Our DFT code, r²SCAN single point with band energies, 7 runs (10 atoms): from 5 s (50 k-points, bands at 7 k-points) to 9 s (50 k-points, bands at 10 k-points) on 4 vCPUs, summing to 52 s.", "Our DFT code, HSE06 single point with band energies (10 atoms, 98 k-points, bands at 2 k-points): 31 s on 16 vCPUs (AMD EPYC).", "Our DFT code, r²SCAN DFPT Γ-point phonons, permittivity and Born charges with their ground state (10 atoms, 128 k-points, 672-point k-mesh for the field's response in a reduced basis): 4.5 min on 16 vCPUs (AMD EPYC).", "Our DFT code, r²SCAN DFPT Γ-point phonons with their ground state (10 atoms, 400 k-points): 4.0 min on 16 vCPUs (AMD EPYC).", "pydefect, finite-size charge corrections, 38 runs: 2 to 8 s each on 4 vCPUs, summing to 1.9 min.", "Our DFT code, r²SCAN+rVV10 single point, 6 runs (1 k-point): from 5.6 min (80 atoms) to 12 min (81 atoms, charged cell) on 4 vCPUs (Intel Xeon), summing to 52 min.", "Our DFT code, r²SCAN+rVV10 single point, 2 runs (81 atoms, 1 k-point, spin-polarised, charged cell): 2.9 to 3.1 min each on 16 vCPUs (Intel Xeon).", "Our DFT code, r²SCAN+rVV10 single point with band energies, 2 runs (10 atoms, 128 k-points): 25 s (bands at 4 k-points) and 41 s (bands at 18 k-points) on 4 vCPUs (Intel Xeon).", "Its runs, timed or not, include those on the perfect crystal, and any on an element, but not those behind its hull of competing phases."]}}